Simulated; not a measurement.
{"formula": "CaRuRhB2", "space_group": "I-4m2", "property": "Mössbauer parameters", "of": {"nucleus": "99Ru"}, "method": {"name": "r²SCAN", "program": "dft", "known_error": "In our tests its isomer shifts missed 11 measured ones by 0.06 mm/s on average, of a range of 1.9."}, "notes": ["The parameters are for atoms at rest. Velocities are for the γ ray of 89.4 keV. The coupling is eQVzz, for the excited level's tabulated quadrupole moment Q of +231 mb (Stone, IAEA, INDC(NDS)-0833, 2021).", "The isomer shift is against Ru metal, from the density at the nucleus by a straight line that is fitted to the measured shifts of 11 sites. Four of those are complex ions, which we calculated in salts of our own choice. We haven't compared this nucleus's calculated couplings with measured ones."], "caution": "The crystal's structure or ground state is in some doubt; see the notes after the results.", "structure": {"cell": {"a": 3.948, "c": 9.78}, "sites": [["Ca", "2a", 0, 0, 0], ["Ru", "2c", 0, 0.5, 0.25], ["Rh", "2d", 0, 0.5, 0.75], ["B", "4e", 0, 0, 0.3184]], "relaxed_in": "r²SCAN", "starting_structure": "a calculated one from the Alexandria database"}, "values": {"sites": {"Ru": {"isomer_shift_mm_per_s": -0.15, "quadrupole_coupling_mm_per_s": 0.99, "Vzz_1e21_V_per_m2": 12.7, "asymmetry": 0, "Vzz_axis": "along c"}}}, "ground_state": {"method": "r²SCAN", "program": "dft", "energy_above_hull_meV_per_atom": 42, "magnetic_order": "none"}, "notes_on_the_results": {"notes": ["By Löwdin's projections, Ru's d orbitals hold 7.35 electrons, and dxy + dx²−y² − (dxz + dyz)/2 − dz² is −0.36, with z along the axis of Vzz. These counts move charge from anions to cations, so they compare only between sites with like neighbours, and to about 0.03 electron. A positive imbalance makes Vzz more positive, but uneven p orbitals, which aren't counted, often outweigh it.", "The remaining notes are on the crystal's structure and ground state.", "The crystal lies 42 meV per atom above another structure of this formula, one from our own calculations in space group C2/c."]}, "run_times": {"this_property": ["r²SCAN single point with electric field gradients, 2 runs (5 atoms): 22 s (3,087 k-points) and 31 s (5,400 k-points) on 4 vCPUs (AMD EPYC).", "r²SCAN single point (5 atoms, 1,125 k-points): 14 s on 4 vCPUs (AMD EPYC).", "Together these used 4.5 vCPU-minutes."]}}